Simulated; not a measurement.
{"material": "amorphous Si₅₇Al₄₃ oxynitride with 10% N", "family": "silicate glasses and oxynitrides", "design": {"base": "Al", "second": "Si", "second_percent": 57, "third": null, "third_percent": 0, "fourth": null, "fourth_percent": 0, "nitrogen": 10}, "nominal_atomic_percent": {"Al": 15.93, "N": 6.3, "O": 56.67, "Si": 21.11}, "method": "The learned potential PET-MAD-S 1.6 cooled 6 melts of about 101 atoms (starting temperature 3900 to 4200 K) at 86 to 93 K/ps, with its pressure corrected to DFT's, to 45% of their starting temperature, and then to 300 K in a few ps. r²SCAN+rVV10 then relaxed each glass's atoms and volume at 0 K. Springs kept the hot anions from pairing. So fast a quench leaves more disorder than a real glass has, and the composition may really crystallise or unmix. VASP then calculated the cells in r²SCAN+rVV10 at one k-point, without spin. A cell counts as relaxed if no force is over 0.15 eV/Å. A learned potential proposes how the ions follow a strain or a field, and directions in which it slides are pinned. That can leave one cell's modulus a fifth too high. The moduli are Voigt's averages, an upper bound. Neighbours are counted within 1.32 times the cation's usual distance to its three nearest anions, and their means are over the cations. The mean bond length averages each kind of bond's median. The formation energy is from the elements' crystals and molecules, whose runs had their own cutoff and k-meshes, with no correction. The electrons' responses are plain r²SCAN's. The spectrum is of independent electrons on a finer mesh, with the empty bands raised by HSE06's shift. Tauc's line is fitted where α is 30,000 to 200,000 per cm, and no gap is given where it ends well below the cells' lowest transitions. The index is at 633 nm, from ε∞ in a finite field, with that spectrum's dispersion.", "check_against_measurements": {"summary": "Against measurements on dense films and bulk glasses of oxides and oxynitrides, this method's mean error, and its root-mean-square error in a change, were: density 1% low and 5% (45 cases); Young's modulus 18% low and 21% (29 cases); index 1% high and 3% (34 cases); dielectric constant κ 3% low and 37% (76 cases); Tauc gap 13% low and 23% (31 cases, and 1 with no value). Over amorphous materials of all sorts, they were 1% high and 2% for 50 bond lengths, and 1% high and 13% for 53 coordination numbers. No formation energy or thermal conductivity was compared.", "properties": {"density": {"bar": "met", "least_change_taken_as_resolved": "12%"}, "Young's modulus": {"bar": "missed, with an error in a change of 21% (23% among films), against a bar of 11% and 64% for predicting no change", "least_change_taken_as_resolved": "26%"}, "refractive index": {"bar": "missed, with an error in a change of 4.1% among films, against a bar of 3.5% and 19% for predicting no change", "least_change_taken_as_resolved": "7%"}, "dielectric constant κ": {"bar": "missed, with an error in a change of 37% (45% among films), against a bar of 15% and 90% for predicting no change", "least_change_taken_as_resolved": "45%"}, "Tauc gap": {"bar": "missed, with an error in a change of 23%, against a bar of 9% and 39% for predicting no change", "least_change_taken_as_resolved": "26%"}, "mean bond length": {"bar": "missed, with an error in a change of 2.7% among films, against a bar of 2% and 22% for predicting no change", "least_change_taken_as_resolved": "4%"}, "mean coordination number": {"bar": "missed, with an error in a change of 13% (15% among films), against a bar of 10% and 69% for predicting no change", "least_change_taken_as_resolved": "17%"}}}, "density_g_per_cm3": {"mean": 2.699, "standard_error": 0.029, "cells": 6}, "youngs_modulus_gpa": {"mean": 111.327, "standard_error": 4.604, "cells": 6}, "refractive_index": {"mean": 1.615, "standard_error": 0.008, "cells": 4}, "static_dielectric_constant": {"mean": 6.067, "standard_error": 0.148, "cells": 4}, "tauc_gap_ev": {"mean": 6.093, "standard_error": 0.055, "cells": 4}, "mean_coordination": {"mean": 4.143, "standard_error": 0.029, "cells": 6}, "mean_bond_length_angstrom": {"mean": 1.713, "standard_error": 0.003, "cells": 6}, "formation_energy_ev_per_atom": {"mean": -2.817, "standard_error": 0.011, "cells": 6}, "reuss_lower_bound_on_youngs_modulus_gpa": 103.063, "neighbours": {"Al": {"N": {"number": 0.49, "median_distance_angstrom": 1.862}, "O": {"number": 3.823, "median_distance_angstrom": 1.804}}, "N": {"Al": {"number": 1.237, "median_distance_angstrom": 1.862}, "Si": {"number": 1.895, "median_distance_angstrom": 1.7}}, "O": {"Al": {"number": 1.07, "median_distance_angstrom": 1.804}, "Si": {"number": 1.289, "median_distance_angstrom": 1.624}}, "Si": {"N": {"number": 0.562, "median_distance_angstrom": 1.7}, "O": {"number": 3.453, "median_distance_angstrom": 1.624}}}, "spectrum": {"note": "Near and below the gap it includes the defect states that so fast a quench leaves.", "photon_energy_ev": [5.1, 5.6, 6.1, 6.6, 7.1, 7.6, 8.1, 8.6, 9.1], "epsilon_2": [0.007, 0.022, 0.053, 0.1, 0.189, 0.361, 0.582, 0.859, 1.139]}, "notes_on_the_results": {"remarks": ["HSE06's highest filled and lowest empty levels at Γ, which may be a defect's, lie 5.26, 4.81, 5.03, 5.14 eV apart in the cells. It puts the six levels on each side of the gap 1.05 eV further apart, on average, than r²SCAN does.", "Tauc's line is fitted to the cells' mean r²SCAN spectrum of independent electrons, raised by that much, where α is 30,000 to 200,000 cm⁻¹. α first reaches 10,000 cm⁻¹ at 6.15 eV and 100,000 cm⁻¹ at 7.90 eV.", "The cells' own indices are 1.598, 1.621, 1.635, 1.608, and those cells' mean density is 2.715 g/cm³."]}, "run_times": ["melt and quench on the learned potential PET-MAD-S 1.6 (with VASP's single points, to correct its pressure), 6 runs (100 to 105 atoms): 2,921 to 9,034 s each on 4 vCPUs (AMD EPYC, Intel Xeon).", "r²SCAN+rVV10 relaxation in VASP, 6 runs (100 to 105 atoms): 191 to 633 s each on 16 vCPUs (AMD EPYC, Intel Xeon).", "r²SCAN response to a field in VASP, 4 runs (100 to 105 atoms): 452 to 1,020 s each on 16 vCPUs (AMD EPYC, Intel Xeon).", "r²SCAN+rVV10 force constants in VASP, 4 runs (100 to 105 atoms): 398 to 772 s each on 16 vCPUs (AMD EPYC, Intel Xeon).", "r²SCAN+rVV10 elastic constants in VASP, 6 runs (100 to 105 atoms): 621 to 1,071 s each on 16 vCPUs (AMD EPYC, Intel Xeon).", "HSE06 levels in VASP, 4 runs (100 to 105 atoms): 86 to 143 s each on 16 vCPUs (AMD EPYC, Intel Xeon).", "r²SCAN optical spectrum in VASP, 4 runs (100 to 105 atoms): 344 to 538 s each on 16 vCPUs (AMD EPYC, Intel Xeon)."]}